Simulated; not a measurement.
{"property": "binding of a point defect to a dislocation", "host": "InP", "host_structure": "zinc-blende", "dislocation": "30° Shockley partial", "burgers_vector": "1/6⟨112⟩, 2.41 Å long", "line": "⟨110⟩", "glide_plane": "{111}", "core": "P core", "form": "glide set, with its core atoms paired along the line", "defect": "O in place of P", "series": ["Substitutes for P, and its vacancy, at the 30° Shockley partial (P core) in InP, by defect", "O in place of P at the dislocations of InP, by dislocation"], "definition": "The defect's energy in the perfect crystal less that at its best place found at the core, each over the same cell without it, so that a positive value means attraction. The defect is defined by the atoms added and removed, and may take any shape. The main value has the Fermi level at the middle of each method's own gap, and on each side the charge that HSE06 makes stable there, among those found. The cores' own bands keep their filling.", "cell": "A periodic cell of 576 atoms, 16.7 Å long along the line, has two straight dislocations of opposite sign, joined by a ribbon of intrinsic stacking fault. Each lies 20 Å from the nearest other, and the cell was strained to cancel its mean stress, except along the line. The two cores are chemically unlike, and can carry opposite charges, which shifts each one's electrostatic potential. One dislocation takes the defect.", "method": "Plane-wave PAW DFT in our DFT code, at 0 K, with no vibrations or spin–orbit coupling. Every run has a cutoff of 330 eV (the middle of its fade, and below the program's default for many elements) and Gaussian smearing of 0.01 eV. r²SCAN relaxed the structures, at its own lattice. The values in HSE06 and a dielectric-dependent r²SCAN hybrid (10.3% exact exchange, which is 1/ε∞ in r²SCAN) are single points on those. Each supercell's energy follows our DFT code's search for lower electronic states, magnetic ones included. The reference is a perfect supercell of 576 atoms with the same length along the line. Forces are under 0.02 eV/Å, at the k-point (¼, ¼, ¼). Charged cells have Kumagai and Oba's correction, with r²SCAN's static permittivity (a mean of 12.7), and the two cells are aligned by the potential at the atoms farthest from the cores. A charge counts only where our own test finds its carriers bound to the defect, and not spread through the cell or along a core. A carrier that only a hybrid's own relaxation would trap is missed.", "search": "At the core the learned potential PET-MAD made 64 relaxations, from unlike sites and from random leaps. At each charge of the main search another learned potential relaxed 44 starts. DFT relaxed 21 structures: the lowest of those and some sites picked for their strain or bonding, and at other charges its own lowest and some with a bond opened. The perfect crystal was searched likewise, with 8 in DFT.", "known_errors": "This kind of calculation missed its small check against measurements. In Si, r²SCAN binds neutral O 44% and neutral B 90% more strongly than measured, and neutral Au 53% more weakly, though measurements average over sites. A weaker check of sites, mostly against images of nitride alloys, passed with 9 of 10: in eight cases in GaN, AlN and diamond (four from one experiment) r²SCAN puts the solute on the observed side of the core, as its size alone would, and in GaN it picks the dislocation that gathers more Al, but not the one that gathers more Mg. Binding energies in other hosts, and the charge levels, are unchecked. In 15 repeats, a cell with 1.8 times the atoms changed r²SCAN's binding by 0.025 eV (3%) on average, and by up to 0.08 eV (20%) for a charged dopant in GaAs. In 5, a longer line changed it by 0.016 eV (1%) on average. In 29 random cases, two searches from different seeds, one twice as wide and neither with exchanges of atoms, gave main values within 0.05 eV in 25. For a vacancy and an interstitial in SiC they differed by 0.6 and 0.7 eV (19 and 66%). In 6 cases the energy at some charge differed by over 0.1 eV, so the other charges and the levels are less sure. On 67 bindings in 14 semiconductors, r²SCAN in VASP differed by 0.024 eV (2%) on average, and at most by 0.18 eV (43%), for Cu in InP. That leaves out five in which VASP ended in another spin state, and those in which it gave no value. In 58 tests of r²SCAN, PBEsol and RPBE on small cells, these settings gave forces within 0.5% of those at 600 eV with the default cores.", "doubts": ["A charged defect's binding here includes the electrostatic potential of a charged line, which depends on the distance to the other core, and in a real crystal on its screening."], "charge": {"at_the_core": -1, "in_the_perfect_crystal": 1}, "binding_energy_eV": {"r²SCAN": 1.03, "HSE06": 0.9, "dielectric-dependent r²SCAN hybrid": 1.07}, "agreement": "All find attraction. They span 0.17 eV, or 17% of their mean size.", "by_charge": {"+1": {"r²SCAN at the core": "4 In at 2.27–2.36 Å, 0.0 μB", "r²SCAN in the perfect crystal": "4 In at 2.35–2.36 Å, 0.0 μB", "binding_eV": {"r²SCAN": 0.49, "HSE06": 0.51}}, "0": {"r²SCAN at the core": "4 In at 2.24–2.31 Å, 1.0 μB, and metastable, as freeing carriers to a band gains 0.37 eV", "r²SCAN in the perfect crystal": "4 In at 2.30–2.31 Å, 1.0 μB"}, "−1": {"r²SCAN at the core": "3 In at 2.14–2.17 Å, 0.0 μB", "r²SCAN in the perfect crystal": "4 In at 2.27 Å, 0.0 μB, and metastable, as freeing carriers to a band gains 0.11 eV"}, "−3": {"r²SCAN at the core": "3 In at 2.13–2.19 Å, 0.0 μB, but not stable while the clean core is neutral, so the core itself may hold these carriers", "r²SCAN in the perfect crystal": "leaves electrons in a band"}}, "charge_levels": {"about": "Transitions between the charges that count, in eV above the perfect crystal's valence edge, so with no shallow, hydrogen-like ones. HSE06 has only the charges that r²SCAN makes stable in or near its gap, at the core or in the crystal. The core's are given only within the window in which the clean core stays neutral, as judged by the clean array's bands and by opening a bond to trap two carriers.", "r²SCAN": {"crystal's_gap": 1.03, "in_the_perfect_crystal": {"+1/0": 0.87}, "window": [0.49, 0.99], "at_the_core": "none found", "binding_eV_with_the_Fermi_level_at_the_window's_ends": [0.98, 1.85]}, "HSE06": {"crystal's_gap": 1.36, "in_the_perfect_crystal": {"+1/0": 1.14}, "window": [0.55, 1.29], "at_the_core": "none found", "binding_eV_with_the_Fermi_level_at_the_window's_ends": [0.65, 1.98]}}, "by_place": {"about": "r²SCAN's binding at each unlike place that it relaxed, with the charge +1 there and in the perfect crystal. It leaves out 2 where the defect didn't hold that charge or the other dislocation changed, which may be lower.", "columns": ["x from the core's middle (Å)", "y", "the clean site's volume (% over the crystal's)", "nearest atoms", "binding (eV)"], "rows": [[1.0, -3.9, -5.0, "4 In at 2.27–2.36 Å", 0.49], [3.3, 0.0, -4.6, "3 In at 2.18–2.20 Å", 0.31], [10.1, 9.9, 0.0, "4 In at 2.34–2.37 Å", 0.0, "between the dislocations"], [0.2, -0.5, -3.5, "1 P + 1 In at 1.62–2.21 Å", -0.03], [-2.7, 2.9, 5.9, "3 In at 2.18–2.24 Å", -0.19]]}, "structures_in_r²SCAN": {"about": "Of the main states. Atoms are given in Å from the guest, with z along the line, and at the core y normal to {111}. The crystal's nearest neighbours are 2.56 Å apart. A Löwdin charge depends on its basis, and suits only a comparison of the two places.", "clean_core": {"period_ang": 8.35, "in_8.35_ang_of_line": {"rings_of_3_4_5_or_7_atoms": {"5": 3}, "atoms_without_their_four_usual_neighbours": {"P bonded to 3 In and 1 P": 2}}, "shortest_and_longest_bonds_ang": {"In–P": [2.51, 2.68], "P–P": [2.24, 2.24]}, "least_and_greatest_bond_angle_deg": [89, 127]}, "at_the_core": {"ang_from_the_core's_middle": 0.7, "side": "the extra half-plane's (compressed)", "clean_site's_Voronoi_volume_percent_over_the_crystal's": -4.3, "clean_site's_neighbours": {"In": 3, "P": 1}, "electron's_potential_energy_at_the_clean_site_over_the_far_atoms'_eV": -0.63, "nearest_atoms": "3 In at 2.14–2.17 Å", "ang_off_its_site": 1.12, "host_atoms_that_moved_over_0.3_bonds": 0, "Lowdin_charge_e": -0.76, "moment_added_to_the_cell_muB": 0.0, "charge_correction_eV": 0.05, "atoms": ["O 0.00 0.00 0.00", "In 1.88 0.98 -0.25", "In -0.05 -2.14 0.15", "In -1.80 0.92 0.78", "P -0.24 0.18 3.48", "P -3.16 0.28 -1.49", "P 3.29 0.26 1.79", "P 1.07 -3.05 -1.99", "P -2.42 -3.08 0.39", "P 1.11 -3.15 2.18", "P 3.23 0.26 -2.34", "P 1.78 3.54 -0.71", "P -1.80 3.54 1.00", "P -3.49 0.30 2.65", "In -2.17 1.10 -3.74", "In 2.04 1.09 3.87", "In -3.56 -2.25 -1.71"]}, "in_the_perfect_crystal": {"nearest_atoms": "4 In at 2.35–2.36 Å", "ang_off_its_site": 0.0, "host_atoms_that_moved_over_0.3_bonds": 0, "Lowdin_charge_e": -0.72, "moment_added_to_the_cell_muB": 0.0, "charge_correction_eV": 0.06, "atoms": ["O 0.00 0.00 0.00", "In 0.00 -2.35 0.00", "In 2.22 0.78 0.00", "In -1.11 0.78 -1.92", "In -1.11 0.78 1.93", "P -1.17 3.34 -2.03", "P -3.54 -0.01 -2.03", "P 1.19 -3.33 -2.05", "P 3.53 -0.01 -2.05", "P -1.17 3.34 2.04", "P 1.19 -3.33 2.06", "P -3.54 -0.01 2.04", "P 3.53 -0.01 2.06", "P 2.35 3.35 0.00", "P -2.37 -3.33 0.00", "P 0.01 -0.01 -4.10", "P 0.01 -0.01 4.10"]}}, "run_times": ["r²SCAN relaxation of the host alone in the dipole's cell, with a search for lower electronic states, in our DFT code (576 atoms): 53 s on one H100.", "a search of a defect's sites and shapes, with the learned potential PET-MAD, 2 runs (576 atoms): 206 to 231 s each on 16 vCPUs (AMD EPYC).", "r²SCAN relaxation of the defect in the dipole's cell, with a search for lower electronic states, in our DFT code, 21 runs (576 atoms): 51 to 165 s each on one H100.", "relaxations with a learned potential, and not DFT, 8 runs (576 atoms): 4 to 11 s each on one shared H100.", "r²SCAN relaxation of the host after the guest has left, in the dipole's cell, with a search for lower electronic states, in our DFT code, 3 runs (576 atoms): 77 to 91 s each on one H100.", "HSE06 single point of the defect in the dipole's cell, with a search for lower electronic states, in our DFT code, 3 runs (576 atoms): 136 to 138 s each on one H100.", "HSE06 single point of the host alone in the dipole's cell, with a search for lower electronic states, in our DFT code (576 atoms): 116 s on one H100.", "r²SCAN relaxation of carriers that the clean core traps, in the dipole's cell, with a search for lower electronic states, in our DFT code, 2 runs (576 atoms): 64 to 370 s each on one H200.", "HSE06 single point of carriers that the clean core traps, in the dipole's cell, with a search for lower electronic states, in our DFT code (576 atoms): 123 s on one H100.", "dielectric-dependent r²SCAN hybrid single point of the defect in the dipole's cell, with a search for lower electronic states, in our DFT code (576 atoms): 169 s on one H100.", "dielectric-dependent r²SCAN hybrid single point of the host alone in the dipole's cell, with a search for lower electronic states, in our DFT code (576 atoms): 146 s on one H200.", "r²SCAN relaxation of the host alone in the perfect supercell, with a search for lower electronic states, in our DFT code (576 atoms): 46 s on one H100.", "r²SCAN relaxation of the defect in the perfect supercell, with a search for lower electronic states, in our DFT code, 8 runs (576 atoms): 49 to 126 s each on one H100.", "HSE06 single point of the defect in the perfect supercell, with a search for lower electronic states, in our DFT code, 3 runs (576 atoms): 134 to 138 s each on one H100.", "HSE06 single point of the host alone in the perfect supercell, with a search for lower electronic states, in our DFT code (576 atoms): 111 s on one H200.", "dielectric-dependent r²SCAN hybrid single point of the defect in the perfect supercell, with a search for lower electronic states, in our DFT code (576 atoms): 167 s on one H100.", "dielectric-dependent r²SCAN hybrid single point of the host alone in the perfect supercell, with a search for lower electronic states, in our DFT code (576 atoms): 148 s on one H200."]}